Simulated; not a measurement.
{"formula": "NaClO4", "space_group": "Cmcm", "property": "Bader charges", "method": {"name": "r²SCAN, with Bader's analysis of the density", "program": "our DFT code", "known_error": "In our tests on over 100 crystals, our DFT code's and VASP's mean charges of an element differed by 0.01 e in the median, and by about 0.3 e at most, in perchlorates, where our DFT code's match a calculation with all the electrons."}, "notes": ["A Bader charge is not an oxidation state: in a salt it's usually smaller, and in an alloy it also counts how the atoms share the space.", "Our own script averages the atoms' charges, and gives any maximum of the density on a bond between two like atoms of a non-metal or metalloid to those atoms.", "The remaining notes are on the crystal's structure and ground state.", "The gap in r²SCAN is typically 20 to 30% too narrow, by our tests."], "values": {"mean_charges_e": {"Na": 0.92, "Cl": 3.38, "O": -1.08}, "mean_basin_volumes_Å3": {"Na": 8.6, "Cl": 5.2, "O": 16.3}}, "structure": {"cell": {"a": 7.051, "b": 6.375, "c": 7.044}, "sites": [["Na", "4c", 0, 0.1571, 0.25], ["Cl", "4c", 0, 0.6605, 0.25], ["O", "8f", 0, 0.2057, 0.5842], ["O", "8g", 0.1664, 0.5274, 0.25]], "relaxed_in": "r²SCAN", "starting_structure": "a measured one from the Crystallography Open Database"}, "ground_state": {"method": "r²SCAN", "program": "our DFT code", "energy_above_hull_meV_per_atom": 66, "magnetic_order": "none"}, "run_times": {"this_property": ["Our DFT code, r²SCAN single point with Bader charges (12 atoms, 256 k-points): 13 s on 4 vCPUs (AMD EPYC)."]}}